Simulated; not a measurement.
{"material": "amorphous SiO₂/largely crystalline HfO₂ with an oxide layer of 75% In and 25% Sr", "family": "dipole layers between amorphous silica and largely crystalline hafnia", "design": {"dopant": "In", "codopant": "Sr", "share": 25}, "added_cations_1e14_per_cm2": {"In": 5.44, "Sr": 1.81}, "method": "Learned potentials made this structure. NEP89 quenched the two films, and PET-MAD relaxed them, and then, with every mass set to 25 u, melted the middle of the stack at 5000 K, held it at 3200 K for 4.5 ps, cooled it to 1400 K in 9 ps and then to 100 K, and relaxed it. r²SCAN at 500 eV (PAW, Γ point, dipole correction) then relaxed it for up to 12 steps, towards 0.12 eV/Å. Atoms tagged 0 stayed where the potentials put them, and those tagged 2 moved as one body. The undoped stacks' and crystalline oxides' values were calculated beforehand in the DFT code, with the same PAW files. A threshold shift is the vacuum step of a blank, which is the same stack with a layer of HfO₂, less this stack's.", "check_against_measurements": "This method missed its check: for six elements, differences between mean shifts were 0.32 V off, where 0.25 was allowed and predicting no change gives 0.44. That supports a large change's direction, and not its size. The other quantities are unchecked. No measured shift was compared for In. Measured with Sr alone, in other stacks: the most negative of five caps of unknown dose (Kirsch et al., Applied Physics Letters, 2008), whose shifts were 0.25 to 0.6 V in size (Sivasubramani et al., VLSI Symposium 2007).", "limits": "There is no silicon channel, gate metal or fixed charge, and the layer was put at the interface by hand. The potentials have no explicit long-range electrostatics. PET-MAD's energies favour large dipoles more than r²SCAN's do, so it probably exaggerates differences between layers. The slab's free faces can set its gap. The melt's height is fixed by an assumed volume for each oxide, which the added thickness mostly repeats.", "note": "This is one small glass. Its step scatters from glass to glass by 0.6 to 1.2 V, depending on the layer, so only the mean of many is a prediction. A state's shares are as the DFT code divides it among the atoms, and another division would give other shares.", "zero_of_the_shifts": "The blank only adds HfO₂ to HfO₂, which should shift nothing, yet its vacuum step lies 0.26 ± 0.05 V from that of the stack with no layer, for an unknown cause. So the zero of these shifts is unsure by about that much, and those from the blank were mostly more negative than the measured ones.", "threshold_shift_of_all_cells_V": {"mean": -0.549, "standard_error": 0.076, "cells": 127, "mean_from_the_stack_with_no_layer": -0.278}, "r2SCAN": {"vacuum_step_hafnia_less_silica_eV": -2.039, "slab_gap_eV": 2.863, "highest_filled_state_shares": {"O": 0.95, "Si": 0.02, "Hf": 0.01, "Sr": 0.01, "In": 0.0}, "lowest_empty_state_shares": {"O": 0.5, "Si": 0.02, "Hf": 0.15, "Sr": 0.0, "In": 0.33}, "threshold_shift_V": 0.362, "largest_force_left_eV_per_angstrom": 0.077, "dopants": {"In": {"effective_coordination_number": 4.72, "oxygen_bond_angstrom": 2.133, "share_of_its_oxygens_on_Si": 0.36, "share_of_its_oxygens_on_Hf": 0.64}, "Sr": {"effective_coordination_number": 6.25, "oxygen_bond_angstrom": 2.558, "share_of_its_oxygens_on_Si": 0.64, "share_of_its_oxygens_on_Hf": 0.55}}, "Si_O_Si_bridges": 41, "oxygens_on_one_Si": 14, "O_O_bonds": 0}, "structure_from_the_learned_potentials": {"cell_angstrom": [10.5, 10.5, 29.0], "elements": "O O O O Si O O Si Si Si O O Si O O O O Si Si O O O O O Si Si O Si O O O O O Si Si Si O Si Si Si Si O O O O O O Si O O O O O O O O O O Si Si Si O O Si O O Si O O O Si O O O Hf O O Hf O O O Hf O O Hf O Hf Hf O O O O Hf Hf Hf O O O Hf Hf O O O O O O O Hf Hf Hf Hf O O Hf Hf O O O O Hf O O Hf Hf O Hf O Hf O O O Hf O O O O O O Hf O O O O O O O O O O Sr O In In O O O In O Sr In In O In", "tags": "0100101111100111011011101001101010000000011100100110101000010000011011102121121212222122211211122112222222111111122211111211211212121212222212111111111111111111111", "positions_angstrom": [[6.782, 2.084, 7.532], [8.039, 9.167, 13.139], [2.41, 1.189, 8.329], [6.141, 0.869, 5.292], [9.405, 8.58, 12.451], [6.708, 7.78, 6.561], [6.851, 7.309, 10.744], [9.7, 2.233, 11.42], [10.294, 5.02, 9.843], [6.581, 9.791, 13.52], [3.869, 4.101, 13.171], [4.824, 8.987, 5.413], [7.979, 6.825, 6.979], [5.37, 2.376, 11.994], [4.913, 6.184, 9.65], [9.167, 8.32, 10.844], [10.348, 5.186, 8.214], [2.631, 0.292, 9.671], [8.318, 7.264, 9.947], [9.706, 1.882, 7.935], [1.449, 0.58, 10.696], [1.431, 5.063, 13.442], [8.87, 5.759, 10.289], [5.014, 4.557, 7.729], [5.366, 1.014, 11.161], [10.426, 5.354, 6.599], [1.465, 5.712, 6.147], [1.171, 0.314, 12.268], [2.358, 9.263, 9.21], [2.702, 5.34, 8.425], [1.001, 5.755, 10.584], [10.083, 3.88, 6.042], [10.163, 3.512, 10.494], [9.359, 0.531, 8.769], [7.016, 2.098, 5.919], [4.957, 0.007, 6.02], [5.346, 5.989, 5.471], [6.513, 0.741, 8.389], [1.21, 9.049, 8.053], [5.143, 7.518, 6.08], [9.977, 2.309, 6.388], [5.915, 10.348, 12.129], [8.498, 2.669, 12.421], [0.381, 1.744, 12.518], [9.336, 6.486, 6.103], [7.905, 10.429, 8.408], [3.989, 0.501, 10.493], [2.366, 6.455, 7.298], [0.948, 1.643, 6.053], [5.488, 8.8, 14.143], [6.296, 1.234, 9.884], [7.331, 5.355, 7.168], [0.082, 9.658, 12.57], [8.602, 1.874, 5.579], [3.749, 3.964, 10.298], [1.222, 7.476, 7.843], [6.362, 3.542, 5.519], [3.753, 7.246, 6.944], [2.174, 0.802, 6.733], [5.48, 6.484, 11.121], [5.979, 4.816, 6.449], [10.334, 9.829, 8.328], [5.356, 10.391, 7.618], [4.13, 4.898, 9.046], [1.809, 9.721, 6.705], [4.223, 7.093, 11.981], [5.417, 3.776, 12.775], [3.577, 0.885, 5.913], [9.343, 1.029, 10.343], [5.982, 5.102, 11.922], [8.244, 7.317, 16.101], [8.545, 7.534, 8.298], [7.621, 5.66, 21.881], [9.772, 6.81, 15.964], [2.37, 6.78, 22.178], [3.834, 10.192, 16.123], [7.632, 6.809, 17.58], [9.372, 1.528, 22.179], [6.004, 1.792, 19.986], [7.619, 8.187, 21.689], [6.738, 2.463, 16.859], [4.12, 4.196, 23.278], [4.111, 2.939, 21.695], [5.87, 8.152, 23.641], [2.369, 1.531, 22.179], [5.814, 6.795, 20.083], [5.872, 6.778, 22.173], [4.119, 9.445, 23.276], [2.372, 5.346, 23.708], [9.19, 3.888, 15.144], [9.525, 9.193, 19.0], [0.617, 8.186, 21.692], [7.532, 6.109, 19.389], [2.39, 0.818, 17.271], [4.267, 8.188, 19.514], [5.873, 5.344, 23.701], [0.618, 2.937, 21.697], [6.005, 9.337, 19.501], [10.466, 3.202, 16.49], [5.871, 1.528, 22.178], [9.371, 2.901, 23.649], [2.367, 8.153, 23.647], [5.87, 0.092, 23.704], [2.371, 0.094, 23.705], [4.119, 0.414, 21.886], [7.619, 2.936, 21.694], [2.459, 7.026, 20.04], [7.592, 2.483, 18.721], [7.808, 9.975, 19.824], [2.654, 5.38, 17.809], [4.181, 2.694, 19.565], [3.753, 4.796, 16.267], [9.387, 3.319, 18.235], [0.62, 9.442, 23.276], [7.621, 9.441, 23.274], [9.371, 0.091, 23.706], [4.124, 1.736, 17.785], [3.009, 9.523, 18.557], [2.528, 10.377, 13.026], [0.441, 2.576, 19.546], [4.087, 7.202, 17.722], [7.621, 0.412, 21.887], [0.729, 6.51, 14.712], [2.771, 8.431, 16.729], [9.369, 8.15, 23.644], [9.627, 10.234, 17.057], [9.932, 7.231, 13.22], [7.622, 4.194, 23.274], [1.336, 3.925, 18.414], [9.369, 5.344, 23.703], [6.738, 0.552, 14.606], [0.621, 4.193, 23.281], [2.366, 1.841, 20.013], [5.869, 2.904, 23.646], [1.128, 4.909, 16.02], [0.621, 0.41, 21.886], [0.622, 5.658, 21.887], [2.369, 2.903, 23.651], [9.372, 6.777, 22.174], [4.112, 8.188, 21.692], [9.135, 1.484, 20.087], [4.119, 5.662, 21.886], [6.915, 4.346, 18.897], [1.818, 2.244, 15.896], [9.476, 1.368, 15.898], [0.541, 1.226, 18.075], [7.331, 6.585, 15.016], [1.459, 7.121, 17.579], [9.382, 6.576, 20.055], [8.295, 5.261, 13.143], [3.962, 4.508, 19.049], [5.628, 0.756, 16.478], [2.622, 3.871, 14.818], [6.38, 3.673, 14.075], [8.414, 8.948, 16.179], [7.786, 0.428, 18.079], [3.646, 8.673, 13.3], [1.118, 9.724, 16.608], [6.141, 4.915, 16.355], [2.53, 4.996, 11.658], [0.549, 7.743, 19.436], [2.402, 7.693, 14.79], [8.058, 2.24, 14.483]]}, "structure_after_r2SCAN": {"cell_angstrom": [10.5, 10.5, 29.0], "elements": "O O O O Si O O Si Si Si O O Si O O O O Si Si O O O O O Si Si O Si O O O O O Si Si Si O Si Si Si Si O O O O O O Si O O O O O O O O O O Si Si Si O O Si O O Si O O O Si O O O Hf O O Hf O O O Hf O O Hf O Hf Hf O O O O Hf Hf Hf O O O Hf Hf O O O O O O O Hf Hf Hf Hf O O Hf Hf O O O O Hf O O Hf Hf O Hf O Hf O O O Hf O O O O O O Hf O O O O O O O O O O Sr O In In O O O In O Sr In In O In", "tags": "0100101111100111011011101001101010000000011100100110101000010000011011102121121212222122211211122112222222111111122211111211211212121212222212111111111111111111111", "positions_angstrom": [[6.782, 2.084, 7.532], [7.968, 9.242, 12.944], [2.41, 1.189, 8.329], [6.141, 0.869, 5.292], [9.41, 8.688, 12.416], [6.708, 7.78, 6.561], [6.863, 7.416, 10.652], [9.686, 2.309, 11.336], [10.306, 5.085, 9.828], [6.54, 9.817, 13.437], [3.905, 4.283, 13.003], [4.824, 8.987, 5.413], [7.979, 6.825, 6.979], [5.362, 2.415, 11.957], [4.924, 6.245, 9.514], [9.232, 8.361, 10.811], [10.348, 5.186, 8.214], [2.581, 0.306, 9.665], [8.351, 7.326, 9.927], [9.706, 1.882, 7.935], [1.369, 0.597, 10.644], [1.468, 5.305, 13.384], [8.873, 5.812, 10.283], [5.014, 4.557, 7.729], [5.302, 1.058, 11.127], [10.426, 5.354, 6.599], [1.465, 5.712, 6.147], [1.13, 0.443, 12.236], [2.349, 9.266, 9.222], [2.702, 5.34, 8.425], [0.978, 5.89, 10.549], [10.083, 3.88, 6.042], [10.199, 3.577, 10.439], [9.359, 0.531, 8.769], [7.016, 2.098, 5.919], [4.957, 0.007, 6.02], [5.346, 5.989, 5.471], [6.513, 0.741, 8.389], [1.21, 9.049, 8.053], [5.143, 7.518, 6.08], [9.977, 2.309, 6.388], [5.73, 10.327, 12.084], [8.421, 2.744, 12.231], [0.368, 1.888, 12.446], [9.336, 6.486, 6.103], [7.905, 10.429, 8.408], [3.922, 0.56, 10.481], [2.366, 6.455, 7.298], [0.948, 1.643, 6.053], [5.457, 8.811, 14.07], [6.268, 1.228, 9.878], [7.331, 5.355, 7.168], [0.02, 9.826, 12.588], [8.602, 1.874, 5.579], [3.762, 4.044, 10.336], [1.222, 7.476, 7.843], [6.362, 3.542, 5.519], [3.753, 7.246, 6.944], [2.174, 0.802, 6.733], [5.507, 6.558, 10.964], [5.979, 4.816, 6.449], [10.334, 9.829, 8.328], [5.356, 10.391, 7.618], [4.13, 4.898, 9.046], [1.809, 9.721, 6.705], [4.218, 7.149, 11.807], [5.42, 3.894, 12.591], [3.577, 0.885, 5.913], [9.331, 1.062, 10.319], [6.023, 5.17, 11.711], [8.273, 7.496, 15.756], [8.545, 7.534, 8.298], [7.664, 5.892, 21.373], [9.71, 6.802, 15.942], [2.412, 7.011, 21.67], [3.952, 10.447, 15.867], [7.459, 7.266, 17.196], [9.414, 1.76, 21.671], [6.047, 2.11, 19.476], [7.662, 8.418, 21.181], [6.876, 2.743, 16.447], [4.162, 4.428, 22.77], [4.154, 3.171, 21.187], [5.913, 8.384, 23.133], [2.412, 1.763, 21.671], [5.853, 7.074, 19.618], [5.914, 7.01, 21.665], [4.162, 9.677, 22.768], [2.415, 5.577, 23.2], [9.239, 4.029, 14.746], [9.592, 9.455, 18.518], [0.659, 8.418, 21.184], [7.588, 6.437, 18.931], [2.476, 1.014, 17.06], [4.358, 8.497, 19.055], [5.916, 5.576, 23.194], [0.66, 3.169, 21.189], [6.022, 9.676, 19.022], [10.485, 3.284, 16.017], [5.914, 1.76, 21.67], [9.413, 3.133, 23.142], [2.41, 8.385, 23.139], [5.912, 0.324, 23.196], [2.414, 0.326, 23.198], [4.162, 0.646, 21.378], [7.662, 3.168, 21.186], [2.496, 7.17, 19.483], [7.707, 2.782, 18.284], [7.886, 10.241, 19.321], [2.753, 5.705, 17.548], [4.236, 3.01, 19.078], [3.745, 5.196, 15.916], [9.554, 3.582, 17.811], [0.662, 9.673, 22.768], [7.663, 9.673, 22.767], [9.414, 0.323, 23.198], [4.219, 2.043, 17.331], [2.975, 9.756, 18.222], [2.517, 10.533, 12.944], [0.54, 2.842, 19.099], [4.188, 7.523, 17.3], [7.663, 0.643, 21.38], [0.777, 6.682, 14.739], [2.947, 8.709, 16.212], [9.412, 8.382, 23.136], [9.769, 10.415, 16.565], [9.952, 7.39, 13.239], [7.664, 4.426, 22.766], [1.622, 4.294, 18.454], [9.412, 5.576, 23.196], [6.725, 0.626, 14.432], [0.663, 4.425, 22.773], [2.443, 1.95, 19.457], [5.912, 3.136, 23.138], [1.147, 4.994, 15.931], [0.663, 0.642, 21.378], [0.665, 5.89, 21.38], [2.412, 3.135, 23.143], [9.415, 7.009, 21.666], [4.154, 8.42, 21.184], [9.134, 1.67, 19.589], [4.162, 5.894, 21.379], [7.133, 4.653, 18.431], [1.888, 2.393, 15.575], [9.5, 1.49, 15.422], [0.547, 1.496, 17.604], [7.407, 6.743, 14.654], [1.532, 7.378, 16.974], [9.456, 6.857, 19.552], [8.389, 5.371, 12.881], [4.298, 4.816, 18.525], [5.796, 0.906, 16.337], [2.68, 4.044, 14.627], [6.382, 3.849, 13.885], [8.612, 9.101, 15.679], [7.762, 0.648, 17.57], [3.716, 8.862, 12.972], [1.237, 9.968, 16.201], [6.096, 5.195, 16.038], [2.579, 5.29, 11.603], [0.618, 7.983, 18.87], [2.449, 7.894, 14.429], [7.937, 2.402, 14.261]]}, "run_times": ["melt and quench of 2 cells with the learned potential PET-MAD, 64 runs (163 atoms): 2,027 to 4,912 s each on 4 vCPUs (AMD EPYC, Intel Xeon).", "r²SCAN relaxation, 127 runs (163 atoms): 136 to 1,043 s each on 16 vCPUs (AMD EPYC, Intel Xeon).", "HSE06 single point, 4 runs (163 atoms): 420 to 833 s each on 16 vCPUs (AMD EPYC, Intel Xeon)."]}